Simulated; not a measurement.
{"series": "C between two crystals of Al-terminated CuAl2(110)", "what_changes": "its amount", "about": "These values are gathered from the members' own records, and the series may have further members that aren't given here. A pair of members is compared in the methods that have both. The methods disagree on it if two put it in opposite orders, each by more than any stated margin, and it's otherwise too close to tell if one is within that margin. Signs are counted likewise. A percentage is null where the mean size is within the margin. Agreement between methods doesn't show that they're right.", "quantities": [{"quantity": "the specific resistance at 300 K, in fΩ m²", "methods_and_checks": ["Landauer transmission at zero bias between perfect leads, by plane-wave DFT, with every method on one structure. The value is 1/G − (1/G₁ + 1/G₂)/2, where G₁ and G₂ are the ballistic conductances of the two leads alone. A join with foreign atoms is in the lowest form that was found with the conductors' faces free to rearrange, and not as a process would leave it. Leads of one conductor are aligned or twinned, so their clean join has no ordinary grain boundary and little or no resistance, whereas two conductors' has its own. Its values can differ twofold between nearly tied forms, or between repeats. This method missed its lab check. On sharp joins of 27 pairs of elemental metals, the main method differed from the resistances measured in cold, mostly sputtered multilayers by a factor of 1.8 on average, with 16 too high, and several off by over threefold. A magnet counted by a quarter of the sum of its two spins' resistances. Without the 4 pairs that mix most in those samples the mean factor was 1.6. Where two pairs' measurements differ by over 75%, it ordered them rightly 83% of the time. Through a layer of h-BN it was many orders of magnitude under the one measurement, whose transferred sheet may not have been in clean contact. We found no usable measurement for a conducting liner, a residue or a compound's join."], "members": [{"member": "about 3 C atoms per nm²", "note": "It has 3.3 per nm². From the bottom up, the repeat's layers of atoms around the C are 3 Al / 6 Cu / 3 Al / 6 Al + 2 C / 3 Al / 6 Cu / 3 Al, with 0.8, 0.7, 1.5, 1.5, 0.7 and 0.8 Å between their mean heights. The plane there that the fewest bonds between the leads' atoms cross has 84% as many as in the lower crystal, counting a bond as fading from 2.63 to 2.94 Å. Other forms, in r²SCAN: 0.693 (0.14 J/m² higher).", "r²SCAN": 0.791, "PBEsol": 0.735, "LAK": 0.807}, {"member": "about 7.5 C atoms per nm²", "note": "It has 8.2 per nm². From the bottom up, the repeat's layers of atoms around the C are 3 Al / 6 Cu + 3 Al (over 1.1 Å) / 5 Al + 2 C + 1 Cu (over 1.2 Å) / 5 Al + 3 C (over 0.8 Å) / 1 Cu / 3 Al / 6 Cu + 3 Al (over 1.2 Å), with 1.1, 2.1, 1.6, 1.1, 0.6 and 1.1 Å between their mean heights. The plane there that the fewest bonds between the leads' atoms cross has 53% as many as in the lower crystal, counting a bond as fading from 2.63 to 2.94 Å. Other forms, in r²SCAN: 2.91 (0.01 J/m² higher) and 2.52 (0.03 J/m² higher).", "r²SCAN": 2.87, "PBEsol": 2.56, "LAK": 2.96}, {"member": "about 12 C atoms per nm²", "note": "It has 11.5 per nm². From the bottom up, the repeat's layers of atoms around the C are 7 Cu + 4 Al (over 1.1 Å) / 1 Al / 13 Al + 7 C (over 2.5 Å) / 2 Cu / 6 Cu + 3 Al / 3 Al, with 1.1, 2.3, 2.5, 0.9 and 1.2 Å between their mean heights. The plane there that the fewest bonds between the leads' atoms cross has 74% as many as in the lower crystal, counting a bond as fading from 2.63 to 2.94 Å. In r²SCAN, PBEsol and LAK: a crystal's potential in the slab strays from its bulk's by over 0.15 eV somewhere, so the slab may be too short. Other forms, in r²SCAN: 2.97 (0.01 J/m² higher) and 2.94 (0.02 J/m² higher).", "r²SCAN": 3.0, "PBEsol": 2.5, "LAK": 3.14}], "agreement": {"margin": 0.02, "all methods": {"on_each_member's_sign": {"agree": 3, "disagree": 0}, "on_each_pair's_order": {"agree": 2, "disagree": 1}}, "PBEsol against r²SCAN": {"on_each_member's_sign": {"agree": 3, "disagree": 0}, "on_each_pair's_order": {"agree": 2, "disagree": 1}, "mean_difference": -0.289, "mean_absolute_difference_as_percent_of_the_mean_size": 13.0, "mean_absolute_difference_in_changes_between_members_as_percent_of_their_mean_size": 20.1}, "LAK against r²SCAN": {"on_each_member's_sign": {"agree": 3, "disagree": 0}, "on_each_pair's_order": {"agree": 3, "disagree": 0}, "mean_difference": 0.082, "mean_absolute_difference_as_percent_of_the_mean_size": 3.7, "mean_absolute_difference_in_changes_between_members_as_percent_of_their_mean_size": 5.6}}}, {"quantity": "the least work of separation that was found, with the foreign atoms free to take either face, in J/m²", "methods_and_checks": ["Plane-wave DFT, at 0 K, with the other methods as single points. A join with foreign atoms is in the lowest form that was found with the conductors' faces free to rearrange, and not as a process would leave it. Leads of one conductor are aligned or twinned, so their clean join has no ordinary grain boundary and little or no resistance, whereas two conductors' has its own. Its values can differ twofold between nearly tied forms, or between repeats. The work of separation is the least that was found for a cut at the join, with the foreign atoms free to take any place on either face, so a fast crack may need more. The leads' atoms only relax after each such move, though that can rebuild a face. None comes from or goes to the bulk on parting, so the faces keep any vacancies of the join. Works of adhesion missed our lab check, on 12 similar pairs, nearly all with Cu. Clean cells at 0 K differed from the measurements, most of which were made hot, by 99% of their size on average (10 too high)."], "members": [{"member": "about 3 C atoms per nm²", "note": "It has 3.3 per nm². From the bottom up, the repeat's layers of atoms around the C are 3 Al / 6 Cu / 3 Al / 6 Al + 2 C / 3 Al / 6 Cu / 3 Al, with 0.8, 0.7, 1.5, 1.5, 0.7 and 0.8 Å between their mean heights. The plane there that the fewest bonds between the leads' atoms cross has 84% as many as in the lower crystal, counting a bond as fading from 2.63 to 2.94 Å.", "r²SCAN": 2.21, "PBEsol": 2.41, "RPBE": 1.79}, {"member": "about 7.5 C atoms per nm²", "note": "It has 8.2 per nm². From the bottom up, the repeat's layers of atoms around the C are 3 Al / 6 Cu + 3 Al (over 1.1 Å) / 5 Al + 2 C + 1 Cu (over 1.2 Å) / 5 Al + 3 C (over 0.8 Å) / 1 Cu / 3 Al / 6 Cu + 3 Al (over 1.2 Å), with 1.1, 2.1, 1.6, 1.1, 0.6 and 1.1 Å between their mean heights. The plane there that the fewest bonds between the leads' atoms cross has 53% as many as in the lower crystal, counting a bond as fading from 2.63 to 2.94 Å. On parting, 6 Al of the leads moved by over 1 Å (up to 2.4), and the work includes whatever that rebuilding gains.", "r²SCAN": 2.11, "PBEsol": 2.29, "RPBE": 1.62}, {"member": "about 12 C atoms per nm²", "note": "It has 11.5 per nm². From the bottom up, the repeat's layers of atoms around the C are 7 Cu + 4 Al (over 1.1 Å) / 1 Al / 13 Al + 7 C (over 2.5 Å) / 2 Cu / 6 Cu + 3 Al / 3 Al, with 1.1, 2.3, 2.5, 0.9 and 1.2 Å between their mean heights. The plane there that the fewest bonds between the leads' atoms cross has 74% as many as in the lower crystal, counting a bond as fading from 2.63 to 2.94 Å. On parting, 13 Al of the leads moved by over 1 Å (up to 2.8), and the work includes whatever that rebuilding gains.", "r²SCAN": 2.28, "PBEsol": 2.56, "RPBE": 1.71}], "agreement": {"margin": 0.05, "all methods": {"on_each_member's_sign": {"agree": 3, "disagree": 0}, "on_each_pair's_order": {"agree": 2, "disagree": 1}}, "PBEsol against r²SCAN": {"on_each_member's_sign": {"agree": 3, "disagree": 0}, "on_each_pair's_order": {"agree": 3, "disagree": 0}, "mean_difference": 0.22, "mean_absolute_difference_as_percent_of_the_mean_size": 10.0, "mean_absolute_difference_in_changes_between_members_as_percent_of_their_mean_size": 58.8}, "RPBE against r²SCAN": {"on_each_member's_sign": {"agree": 3, "disagree": 0}, "on_each_pair's_order": {"agree": 2, "disagree": 1}, "mean_difference": -0.493, "mean_absolute_difference_as_percent_of_the_mean_size": 22.4, "mean_absolute_difference_in_changes_between_members_as_percent_of_their_mean_size": 88.2}}}]}